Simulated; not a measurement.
{"formula": "K4PbF6", "space_group": "R-3c", "property": "band gap under pressure", "method": {"name": "r²SCAN, from cells of slightly less and more volume with the shape and atoms relaxed, at 0 K", "program": "dft", "known_error": "In our tests of r²SCAN on nine mostly stiff crystals without moments, the gap's dE/d ln V was on average 1.0 eV from the measured one and its dE/dP 7 meV per GPa, though a soft crystal's error per GPa can be many times that."}, "notes": ["The slopes leave out spin–orbit coupling, which can change them.", "The remaining notes are on the crystal's structure and ground state.", "Without spin–orbit coupling, the gap in r²SCAN of a halide of Tl or Pb is typically about 10% too narrow.", "With spin–orbit coupling a gap in r²SCAN is usually too narrow, so it needn't be nearer the real one than the gap without."], "structure": {"cell": {"a": 10.589, "c": 13.118}, "sites": [["K", "6a", 0, 0, 0.25], ["K", "18e", 0.3578, 0, 0.25], ["Pb", "6b", 0, 0, 0], ["F", "36f", 0.0301, 0.1955, 0.3897]], "relaxed_in": "r²SCAN", "starting_structure": "a calculated one from the Materials Cloud three-dimensional crystals database, as copied in the data set Massive Atomic Diversity"}, "values": {"gap_slope_with_pressure_meV_per_GPa": 62.2, "gap_slope_with_log_volume_eV": -1.57, "least_direct_gap_slope_with_log_volume_eV": -1.43, "hydrostatic_bulk_modulus_GPa": 25.3}, "ground_state": {"method": "r²SCAN", "program": "dft", "energy_above_hull_meV_per_atom": 57, "band_gap_eV": 5.3, "band_gap_with_spin_orbit_eV": 4.69, "magnetic_order": "none"}, "notes_on_the_results": {"notes": ["With 2% less and more volume (steps of 0.02 in ln V), and the shape and atoms relaxed, the pressure changes by +0.54 and −0.47 GPa, which is a bulk modulus of 25.3 GPa. Each 1% of volume changes a by 0.41% and c by 0.17%.", "The r²SCAN gap changes by +28 meV when squeezed and by −34 meV when stretched, so dE/d ln V is −1.57 eV and dE/dP is 62.2 meV per GPa.", "The least direct gap changes by +28 meV when squeezed and by −30 meV when stretched, so its dE/d ln V is −1.43 eV and its dE/dP is 56.7 meV per GPa."]}, "run_times": {"this_property": ["r²SCAN relaxation in a fixed cell, 5 runs (22 atoms, 108 k-points): from 8 s (1 step) to 15 s (4 steps) on 16 vCPUs (AMD EPYC), summing to 60 s.", "r²SCAN single point with band energies, 3 runs (22 atoms, 3×3×3 k-mesh): from 9 s (bands at 26 k-points) to 12 s (bands at 25 k-points) on 16 vCPUs (AMD EPYC), summing to 31 s.", "Together these used 24 vCPU-minutes."]}}